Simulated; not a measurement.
{"formula": "Rb2TcF6", "space_group": "P-3m1", "property": "band gap and magnetic moments under pressure", "method": {"name": "r²SCAN, from cells of slightly less and more volume with the shape and atoms relaxed, at 0 K", "program": "dft", "known_error": "In our tests of r²SCAN on nine mostly stiff crystals without moments, the gap's dE/d ln V was on average 1.0 eV from the measured one and its dE/dP 7 meV per GPa, though a soft crystal's error per GPa can be many times that, and those tests say nothing of a magnet's slopes."}, "notes": ["The remaining notes are on the crystal's structure and ground state.", "r²SCAN can choose the wrong magnetic order, or give one to a crystal that really has none."], "caution": "Some of these results are doubtful; see the notes after them.", "values": {"gap_slope_with_pressure_meV_per_GPa": -14.8, "gap_slope_with_log_volume_eV": 0.43, "least_direct_gap_slope_with_log_volume_eV": 0.32, "log_moment_slope_with_log_volume": 0.01, "hydrostatic_bulk_modulus_GPa": 29.4}, "structure": {"cell": {"a": 5.981, "c": 4.759}, "sites": [["Rb", "2d", "1/3", "2/3", 0.2944], ["Tc", "1a", 0, 0, 0], ["F", "6i", 0.157, 0.843, 0.776]], "relaxed_in": "r²SCAN", "starting_structure": "a measured one from the Crystallography Open Database"}, "ground_state": {"method": "r²SCAN", "program": "dft", "energy_above_hull_meV_per_atom": 0, "band_gap_eV": 2.85, "magnetic_order": "antiferromagnetic"}, "notes_on_the_results": {"notes": ["With 2% less and more volume (steps of 0.02 in ln V), and the shape and atoms relaxed, in the same magnetic order, the pressure changes by +0.63 and −0.54 GPa, which is a bulk modulus of 29.4 GPa. Each 1% of volume changes a by 0.27% and c by 0.46%.", "The r²SCAN gap changes by −9 meV when squeezed and by +8 meV when stretched, so dE/d ln V is 0.43 eV and dE/dP is −14.8 meV per GPa.", "The least direct gap changes by −7 meV when squeezed and by +6 meV when stretched, so its dE/d ln V is 0.32 eV and its dE/dP is −11.1 meV per GPa.", "The integral of the spin density's size, which is 0.35 μB per atom, changes by −0.02% when squeezed and by +0.02% when stretched, so d ln m/d ln V is 0.01.", "A slope of under 1 eV in the volume is within the method's error, so even its sign is unsure.", "The remaining notes are on the crystal's structure and ground state.", "Without a U, the gap in r²SCAN of a compound with moments on an open d shell can be several times too narrow."]}, "run_times": {"this_property": ["r²SCAN relaxation in a fixed cell, 7 runs (18 atoms, 144 k-points, spin-polarised): from 13 s (1 step) to 25 s (4 steps) on 16 vCPUs (AMD EPYC), summing to 2.2 min.", "r²SCAN single point with band energies, 3 runs (18 atoms, 144 k-points, spin-polarised): from 15 s (bands at 42 k-points) to 21 s (bands at 50 k-points) on 16 vCPUs (AMD EPYC), summing to 53 s.", "Together these used 49 vCPU-minutes."]}}